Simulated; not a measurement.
{"formula": "Li5Ni3Sn2O10", "space_group": "P-1", "property": "Mössbauer parameters", "of": {"nucleus": "119Sn"}, "method": {"name": "r²SCAN", "program": "dft", "known_error": "In our tests its isomer shifts missed 27 measured ones by 0.12 mm/s on average, and its splittings were typically a quarter off, and too large for tin(II)."}, "notes": ["The parameters are for atoms at rest. Velocities are for the γ ray of 23.87 keV. They are calculated without the U, on the structure and in the magnetic order that r²SCAN+U gave. The splitting has the sign of eQVzz, for the excited level's tabulated quadrupole moment Q of −132 mb (Stone, IAEA, INDC(NDS)-0833, 2021).", "The hyperfine field rests on the calculated magnetic order, leaves out its orbital and dipolar parts, and isn't given as a value. At Sb in Pd₂MnSb it was 15% too large (Phys. Rev. C 13, OSTI 7362589).", "The isomer shift is against CaSnO₃ or SnO₂, from the density at the nucleus by a straight line that is fitted to the measured shifts of 27 sites. How well it ranks similar crystals hasn't been tested.", "Spin–orbit coupling is left out, which can move the gradients at and beside Sn. In our tests it moved some heavy elements' by next to nothing, and Bi's in Bi₂Se₃ by over half.", "The gradients are those of the magnetic state, whose order, uneven filling of the orbitals or slight distortion can give a site a gradient or an asymmetry that the structure's symmetry forbids.", "Where the asymmetry is near 1, the signs and Vzz's axis say little.", "The remaining notes are on the crystal's structure and ground state.", "In our tests on oxides of divalent Mn or Ni, the gap in r²SCAN with a U was mostly too narrow, by up to 1.8 eV.", "r²SCAN+U can choose the wrong magnetic order, or give one to a crystal that really has none."], "caution": "The crystal's structure or ground state is in some doubt; see the notes after the results.", "values": {"sites": {"Sn": {"isomer_shift_mm_per_s": 0.26, "quadrupole_splitting_mm_per_s": 0.52, "Vzz_1e21_V_per_m2": -5.47, "asymmetry": 0.95, "Vzz_axis": "towards a neighbouring O", "contact_hyperfine_field_T": null}}}, "structure": {"cell": {"a": 5.149, "b": 5.156, "c": 7.907, "alpha": 108.06, "beta": 101.22, "gamma": 100.85}, "sites": [["Li", "1a", 0, 0, 0], ["Li", "2i", 0.0812, 0.2046, 0.703], ["Li", "2i", 0.2723, 0.5827, 0.0972], ["Ni", "1f", 0.5, 0, 0.5], ["Ni", "2i", 0.2005, 0.3968, 0.4001], ["Sn", "2i", 0.3949, 0.7921, 0.8011], ["O", "2i", 0.0428, 0.6039, 0.8377], ["O", "2i", 0.1713, 0.801, 0.5523], ["O", "2i", 0.2795, 0.0147, 0.2768], ["O", "2i", 0.3576, 0.1866, 0.955], ["O", "2i", 0.4471, 0.4088, 0.6451]], "relaxed_in": "r²SCAN+U (U = 2.4 eV on Ni)", "starting_structure": "a calculated one from the Alexandria database"}, "ground_state": {"method": "r²SCAN+U", "program": "dft", "energy_above_hull_meV_per_atom": 20, "magnetic_order": "ferromagnetic", "kind_of_order_is_decided_in_this_method": false}, "notes_on_the_results": {"notes": ["At Sn the calculation gives a contact hyperfine field of −1.0 T, counted as positive along the crystal's net spin moment.", "By Löwdin's projections, Sn's valence shell holds 0.84 s and 1.58 p electrons, of which the p orbital along the axis of Vzz holds 0.53 electrons, and the two across it 0.52 each on average. These counts move charge from anions to cations, so they compare only between sites with like neighbours, and to about 0.03 electron. In our tests an imbalance of under 0.2 electron followed the gradient poorly. In a few test crystals an s electron was worth about +3.6 mm/s of shift, and a p electron −0.4.", "The remaining notes are on the crystal's structure and ground state.", "The magnetic order is undecided, since the lowest states are too close to rank with confidence.", "The gap depends on the order: in r²SCAN+U and on the same k-points, another state, with opposed spins and no net moment, has a gap that is 0.10 eV wider.", "The electrons with a U may settle in several states, and this is the lowest that a search found in this cell."]}, "run_times": {"this_property": ["r²SCAN single point, 3 runs (20 atoms, spin-polarised): from 20 s (60 k-points) to 80 s (216 k-points) on 16 vCPUs (Intel Xeon), summing to 2.7 min.", "r²SCAN single point with electric field gradients (20 atoms, 216 k-points, spin-polarised): 38 s on 16 vCPUs (Intel Xeon).", "Together these used 54 vCPU-minutes."]}}